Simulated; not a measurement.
{"formula": "NbMnRuRh", "space_group": "F-43m", "property": "magnetic ground state among collinear orders", "method": {"name": "r²SCAN", "program": "dft", "known_error": "On metals of V to Ni other than oxides and halides in our tests, it told rightly whether a magnet has a net moment or is an antiferromagnet in 82 of 96, made strong magnets' net moments 14% too large on average, and gave moments to 13 of 22 that have no magnetic order. Its competing phases and elements may have used any of our builds. Put on one zero, their energies agreed within 0.13 meV per atom in nine of ten, but about one magnetic run in fifty ended in another state."}, "notes": ["The moments are spins alone, and a site's is that within a sphere whose radius is about 0.4 of its atom's shortest bond.", "Moments that are too large can reverse the polarisation's sign, as they do in iron.", "In our tests r²SCAN made most magnetic metals' net moments too large, a few by over half. A weak moment can be several times too large, and even a large one may not be real."], "caution": "Some of these results are doubtful; see the notes after them.", "values": {"magnetic_order": "ferromagnetic", "kind_of_order_is_decided_in_this_method": true, "net_moment_μB_per_formula_unit": 4.91, "magnetisation_T": 0.96, "site_moments_μB": {"Mn": 3.98, "Ru": 0.46, "Rh": 0.46}, "spin_polarisation_at_fermi_level_percent": -8, "list_of_orders": [{"order": "parallel spins", "energy_meV_per_magnetic_atom": 0}, {"order": "spins opposed in 1/4 of the Mn–Mn pairs at 4.39 Å and half at 6.21 Å", "energy_meV_per_magnetic_atom": 45}, {"order": "spins opposed in half of the Mn–Mn pairs at 4.39 Å and all at 6.21 Å", "energy_meV_per_magnetic_atom": 68}, {"order": "spins opposed in 2/3 of the Mn–Mn pairs at 4.39 Å and 1/3 at 6.21 Å", "energy_meV_per_magnetic_atom": 76}]}, "structure": {"cell": {"a": 6.206}, "sites": [["Nb", "4a", 0, 0, 0], ["Mn", "4b", 0.5, 0.5, 0.5], ["Ru", "4c", 0.25, 0.25, 0.25], ["Rh", "4d", 0.75, 0.75, 0.75]], "relaxed_in": "r²SCAN", "starting_structure": "a calculated one from the Alexandria database"}, "ground_state": {"method": "r²SCAN", "program": "dft", "energy_above_hull_meV_per_atom": 0}, "notes_on_the_results": {"notes": ["By their coarse meshes of k-points, the list's energies can be several meV off.", "The polarisation is averaged over about 0.1 eV, and is negative since it favours the minority spin.", "This is the lowest state found from six collinear starts. The list's distances and energies, per Mn, are from rougher runs with fewer k-points, on the structure relaxed from parallel spins. With the two compared states relaxed and with the full k-points, the best other state of short period (spins opposed in half of the pairs at 4.39 Å and all at 6.21 Å) lies 68 meV per Mn higher. An order that turns over less often, as with two layers up and two down, or unevenly, as with one spin in four, lies closer to parallel spins, at +45 meV per Mn in the rougher runs, but isn't counted as the best other state. The list leaves out further states, from +83 up."]}}